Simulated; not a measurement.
{"title": "A matched pair for the selective deposition of Ru: Ru(acac)₃, with no inhibitor, on oxidised Co and on Si₃N₄", "precursor": "Ru(acac)₃ [tris(acetylacetonato)ruthenium]", "co-reactant": "H₂ [hydrogen]", "series": ["Selective deposition: Ru(acac)₃ [tris(acetylacetonato)ruthenium], with no inhibitor, on two surfaces. The first is each member in turn, and the second is amorphous Si₃N₄ with 4.3 NH₂ and 4.3 NH per nm²"], "method": "Plane-wave PAW DFT, on periodic slabs. Learned potentials quenched any glass and proposed the poses and paths, and r²SCAN+rVV10 refined the lowest, so it gives the structures, bond lengths and charges. The other functionals' energies are single points on those structures, with hybrids only where the slab has a gap. A lower pose or path may exist, and only a few sorts of first reaction were searched.", "known_errors": "Such calculations failed our test of whether they predict a measured selectivity. A kinetic rule, which we fixed beforehand, turned their energies into a call of growth on one surface, on the other, or with no selectivity. It was right for 22 of 50 published cases (44%), where always saying “no selectivity” is right for 25. Of the 25 selective cases it got 6 and had 3 backwards, and it called 9 of the other 25 selective. Where all the functionals agreed it was right for 19 of 38. On 24 further cases it got 11, as does that same guess. This tests the slabs, the energies and that rule together, and says nothing of any one energy's accuracy. The simpler comparisons of rates that are given here weren't tested themselves, and neither they nor the methods' agreement should be read as a forecast of whether or where a film grows. Each surface is one small, ideal patch, which is taken to stay as it is. A rate is that of the most reactive site that was found, however scarce, so a face with few such sites can seem as reactive as one with many. Steps, grain boundaries, dirt, later reactions, the precursor's decomposition in the gas and the growth of nuclei are left out, so a ratio of first steps' rates isn't a film's selectivity. This method's transition states missed our check against measurements: r²SCAN+rVV10 put 18 of 19, mostly of small molecules on silicon and metals, lower against the gas than experiments do, and was off by 0.38 eV on average (76% of their mean size, or 3.7 decades in a rate at 250 °C), and rev-vdW-DF2 by 0.30 eV (59%). A second check judged r²SCAN+rVV10's mean errors by pass marks that we fixed beforehand. Its measurements are mostly of small molecules, and its desorptions mostly of weakly bound ones, near 200 K. The 55 free-energy barriers to desorption from metals were 22% off, mostly too high, which passes, but is no better than guessing one value for all (rev-vdW-DF2 was 30% off, mostly too low, and misses). Without Au and Ag r²SCAN+rVV10's error is 32%, which would miss. The 31 on bare oxides and graphite were 18% off, which passes (rev-vdW-DF2 was 29% off, and misses). The 20 prefactors of desorption were 1.5 decades off, mostly too high, which only just passes, but is no better than guessing one value for all. The 16 free-energy barriers to a first reaction on metals were 26% off, mostly too low, which misses (rev-vdW-DF2 was 26% off, mostly too low, and misses). The 14 free-energy barriers to a layer's decomposition on metals were 51% off, mostly too high, which misses, and is no better than guessing one value for all (rev-vdW-DF2 was 50% off, and misses). The worst was four times too high, in a perfect layer that left its fragments no free site, and 3 more layers gave no value. The 10 chances that a precursor reacts at a collision were 4.2 decades off, too high in 8, which misses, and is no better than guessing one value for all (rev-vdW-DF2 was 4.0 decades off, too high in 8, and misses). About half of those references are our estimates from the dose that saturates a face, whereas the calculation is for its best site. The 12 chances that H₂ or CH₄ reacts at a collision with a metal were 1.6 decades off, too high in 12, which passes (rev-vdW-DF2 was 1.0 decades off, too high in 10, and passes). The 43 full layers' densities were 27% off, which misses. On metals the outcome was right for 42 of 43 molecules that react on heating, and 18 of 27 that leave whole, which misses. Another 5 of its slowest cases hadn't ended. No rate was checked for a precursor of Mo, Ru or Hf, on a native oxide, or for any precursor on a layer. On the cobalt oxide, rev-vdW-DF2 and optB88-vdW nearly close the slab's gap (to 0.1 and 0.2 eV, against 0.9 in r²SCAN+rVV10 and 2.6 in HSE06-D3(BJ)), so their values there deserve less trust. For two layers' loss by heat they put the products 0.4 to 1.1 eV (18 to 36%) below r²SCAN+rVV10's, where HSE06-D3(BJ) put them 0.3 eV above. The Si₃N₄ slab isn't in its lowest form. The values here count from the slab as it was prepared, unless they say otherwise.", "definitions": "Energies are electronic ones, in eV, with no zero-point term. A binding energy, a top and a reaction energy count from the surface and the molecule apart, and are negative where they lie lower. A reaction's top is its highest saddle, or what stands in for one, and its products may lie higher still. Its barrier is that top above the whole molecule's bound state, as it's given. No barrier was searched between that state and the gas or a path's start, so the desorption barrier is taken as the binding's size. A reaction's values are those of the site where its path was followed, and its product may lie lower at another. A table of the fastest reaction's rates takes each method's own fastest at each temperature. A star marks what is bound to the surface, and ·H a molecule or ligand that has taken up a hydrogen.", "rates": {"about": "Rates are by transition-state theory, from each named method's energies on r²SCAN+rVV10's structures, with a value for each temperature. The spread is the range of the methods' logarithms. rev-vdW-DF2 and optB88-vdW are close kin, so their agreement shows little. Gases are ideal, with their translation, rigid rotation, symmetry number and spin. Calculated vibrations are r²SCAN+rVV10's harmonic ones, of the whole molecule and of the surface's light atoms that it engages. A small imaginary one counts as real, and any under 50 cm⁻¹ is raised to that. Estimated vibrations come from a rule of ours, which turns a gas's rigid motions into soft vibrations and is fitted to calculated ones, so their prefactors are only typical ones. On 919 calculated states, most of them outside that fit, it misses the free energy's thermal part by 12% on average (about 13-fold in a rate at 280 °C), and by far more with bulky ligands, so it's shifted to match a like calculated state where there is one. Every site is taken to cover 0.2 nm², to match the calculated one, to ignore its neighbours and to trap each molecule that strikes it while it's empty. Desorption follows from that by detailed balance. “At once” marks a constant over kT/h, about 10¹³ s⁻¹, where this theory fails and no spread is given. A reaction's rate is how fast an unreacted site is converted for good, if that were its only reaction. A product can fall back until its by-product leaves, or until a further step uses it up, which is assumed to take a second. Only the time that a site spends unreacted is counted, so a rate can exceed that step's. The rate includes the wait for a molecule, so it can't exceed the collisions, and methods that all reach that limit may still differ on the barrier. Tunnelling, other conformers and a weakly bound molecule's free gliding are left out, so the spread isn't the whole error. These are single steps on an ideal face, and not rates of growth.", "celsius": [150, 250, 350], "pressures_Pa": {"precursor": 10, "co-reactant": 100}}, "surfaces": {"oxidised Co": {"is": "wurtzite CoO(0001) with 5.7 bridging OH per nm² (a model of cobalt's native oxide)", "note": "A real native oxide is disordered, has the metal beneath it, and is closer to Co(OH)₂ and rock-salt CoO, whose Co has six bonds. Wurtzite stands in for those because a rock-salt slab had several orbital states within about 0.1 eV, between which repeated runs differed. No Hubbard U is applied to Co.", "slab's_band_edges_from_the_vacuum_eV": {"r²SCAN+rVV10": {"highest_filled": -4.19, "lowest_empty": -3.25}, "HSE06-D3(BJ)": {"highest_filled": -5.26, "lowest_empty": -2.65}}}, "Si₃N₄": {"is": "amorphous Si₃N₄ with 4.3 NH₂ and 4.3 NH per nm²", "note": "This is one patch of 1.2 nm² of one glass, whose sites differ from each other and from other patches'. Its top has tetrahedra that share an edge, which may be unusually reactive.", "slab's_band_edges_from_the_vacuum_eV": {"r²SCAN+rVV10": {"highest_filled": -4.53, "lowest_empty": -0.76}, "HSE06-D3(BJ)": {"highest_filled": -5.15, "lowest_empty": -0.75}}}}, "precursor_on_the_clean_surfaces": {"oxidised Co": {"cell": "1.40 nm², 120 atoms before the gas, 1×1 k-points and 540 eV", "doubts": ["Some of these results are doubtful; see the notes after them."], "whole_molecule": {"held_by": "2 hydrogen bonds between its O and the face's H", "shortest_distances_Å": {"its O to the face's H": 1.94}, "bader_charge_of_the_bound_molecule_e": -0.06, "binding_energy_eV": {"r²SCAN+rVV10": -1.36, "rev-vdW-DF2": -0.98, "optB88-vdW": -1.39, "HSE06-D3(BJ)": -1.33, "spread": "0.41 eV (30%)"}, "vibrations": "calculated", "desorption": {"log10_prefactor_per_second_at_250_C": 19.4, "log10_rate_constant_per_second": {"r²SCAN+rVV10": [4.1, 7.1, 9.0], "rev-vdW-DF2": [8.6, 10.7, 12.1], "optB88-vdW": [3.8, 6.8, 8.8], "HSE06-D3(BJ)": [4.5, 7.4, 9.3], "spread": [4.8, 3.9, 3.3]}}}, "fastest_reaction_by_r²SCAN+rVV10_at_250_C": {"equation": "Ru(acac)₃ → Ru(acac)₂* + acac*", "doubts": ["Some of these results are doubtful; see the notes after them."], "sort": "scission of its Ru–acac bond", "lengths_at_its_top_Å": {"Ru–O, parting": 2.39, "Ru–O, forming": 2.58, "O–Co, forming": 2.76}, "bader_charge_of_the_gas's_atoms_at_its_end_e": -0.67, "barrier_eV": {"r²SCAN+rVV10": 1.06, "rev-vdW-DF2": 1.11, "optB88-vdW": 1.01, "HSE06-D3(BJ)": 1.3, "spread": "0.29 eV (27%)"}, "top_eV": {"r²SCAN+rVV10": -0.3, "rev-vdW-DF2": 0.13, "optB88-vdW": -0.38, "HSE06-D3(BJ)": -0.03, "spread": "0.51 eV (170%)"}, "reaction_energy_eV": {"r²SCAN+rVV10": -2.22, "rev-vdW-DF2": -1.92, "optB88-vdW": -2.35, "HSE06-D3(BJ)": -1.35, "spread": "1.00 eV (45%)"}, "vibrations": "calculated", "log10_prefactor_per_second_at_250_C": 12.3, "notes_on_the_results": {"doubts": ["Another proposed path, which might be lower, came to nothing in DFT.", "Its reaction energy is that of a lower form of the product, to which no way was calculated."]}}, "log10_rate_of_the_fastest_reaction_per_site_per_second": {"r²SCAN+rVV10": [-0.6, -0.9, -1.3], "rev-vdW-DF2": [-5.5, -5.0, -4.7], "optB88-vdW": [0.2, -0.1, -0.6], "HSE06-D3(BJ)": [-3.7, -3.9, -3.7], "spread": [5.7, 4.9, 4.1]}, "other_reactions": [{"equation": "O–H* + Ru(acac)₃ → O–Ru(acac)₂* + Hacac", "r²SCAN+rVV10": {"top_eV": -0.17, "reaction_energy_with_the_by_product_in_the_gas_eV": 0.33}}], "notes_on_the_results": {"doubts": ["The lowest pose, at -1.84 eV in r²SCAN+rVV10, has one of the molecule's own bonds open. It isn't taken as the bound molecule, as a reaction's path opens such a bond on its way. That can be easy, and a molecule that settles in that pose is held more firmly, and may face higher barriers, than is given.", "D3's coefficients for Ru switch near these structures, by a step of about 0.12 eV for each such atom, so HSE06-D3(BJ)'s values are less sure.", "The program warned of the electronic state or energy of the bound molecule (changed order)."]}}, "Si₃N₄": {"cell": "2.33 nm², 210 atoms before the gas, 1×1 k-points and 540 eV", "doubts": ["Some of these results are doubtful; see the notes after them."], "whole_molecule": {"held_by": "1 hydrogen bond between its O and the face's H", "shortest_distances_Å": {"its O to the face's H": 2.14}, "bader_charge_of_the_bound_molecule_e": -0.03, "binding_energy_eV": {"r²SCAN+rVV10": -1.18, "rev-vdW-DF2": -0.99, "optB88-vdW": -1.36, "HSE06-D3(BJ)": -1.31, "spread": "0.37 eV (31%)"}, "vibrations": "calculated", "desorption": {"log10_prefactor_per_second_at_250_C": 20.3, "log10_rate_constant_per_second": {"r²SCAN+rVV10": [7.5, 10.0, 11.6], "rev-vdW-DF2": [9.8, 11.8, "at once"], "optB88-vdW": [5.4, 8.3, 10.2], "HSE06-D3(BJ)": [5.9, 8.7, 10.5], "spread": [4.4, 3.5, null]}}}, "fastest_reaction_by_r²SCAN+rVV10_at_250_C": {"equation": "N–H* + Ru(acac)₃ → N–Ru(acac)₂* + Hacac", "sort": "exchange of its acac with the face's N–H", "lengths_at_its_top_Å": {"H–O, forming": 1.74, "Ru–N, forming": 2.65}, "barrier_eV": {"r²SCAN+rVV10": 1.64, "rev-vdW-DF2": 1.6, "HSE06-D3(BJ)": 1.66}, "top_eV": {"r²SCAN+rVV10": 0.45, "rev-vdW-DF2": 0.61, "optB88-vdW": 0.15, "HSE06-D3(BJ)": 0.35, "spread": "0.46 eV (102%)"}, "reaction_energy_with_the_by_product_in_the_gas_eV": {"r²SCAN+rVV10": 0.85, "rev-vdW-DF2": 0.79, "optB88-vdW": 0.59, "HSE06-D3(BJ)": 0.57, "spread": "0.28 eV (33%)"}, "the_same_with_the_product_settled_to_a_lower_form_which_the_rates_do_not_use_eV": {"r²SCAN+rVV10": 0.0, "rev-vdW-DF2": -0.03, "optB88-vdW": -0.18, "HSE06-D3(BJ)": -0.25, "spread": "0.25 eV"}, "desorption_barrier_of_the_by_product_eV": {"r²SCAN+rVV10": 1.43, "rev-vdW-DF2": 1.29, "optB88-vdW": 1.54, "HSE06-D3(BJ)": 1.27, "spread": "0.27 eV (19%)"}, "vibrations": "calculated", "log10_prefactor_per_second_at_250_C": 12.7}, "log10_rate_of_the_fastest_reaction_per_site_per_second": {"r²SCAN+rVV10": [-10.1, -8.9, -8.1], "rev-vdW-DF2": [-11.9, -10.3, -9.3], "optB88-vdW": [-6.4, -5.9, -5.6], "HSE06-D3(BJ)": [-8.8, -7.8, -7.2], "spread": [5.5, 4.4, 3.7]}, "notes_on_the_results": {"doubts": ["D3's coefficients for Ru switch near these structures, by a step of about 0.13 eV for each such atom, so HSE06-D3(BJ)'s values are less sure."]}}}, "co_reactant_on_the_clean_surface": {"oxidised Co": {"cell": "1.40 nm², 120 atoms before the gas, 1×1 k-points and 540 eV", "whole_molecule": {"held_by": "no bond or hydrogen bond, going by distances", "shortest_distances_Å": {"its H to the face's Co": 2.86}, "bader_charge_of_the_bound_molecule_e": -0.01, "binding_energy_eV": {"r²SCAN+rVV10": -0.11, "rev-vdW-DF2": -0.05, "optB88-vdW": -0.08, "HSE06-D3(BJ)": -0.12, "spread": "0.07 eV (64%)"}, "vibrations": "calculated", "desorption": {"log10_rate_constant_per_second": {"r²SCAN+rVV10": [12.8, 12.9, 12.9], "rev-vdW-DF2": ["at once", "at once", "at once"], "optB88-vdW": ["at once", "at once", 13.1], "HSE06-D3(BJ)": [12.7, 12.8, 12.8]}}}, "fastest_reaction_by_r²SCAN+rVV10_at_250_C": {"equation": "OH* + H₂ → H* + H₂O (one of its paths)", "doubts": ["Some of these results are doubtful; see the notes after them."], "sort": "condensation of its H–H with the face's O–H group", "lengths_at_its_top_Å": {"H–H, parting": 0.81, "H–O, forming": 1.74, "Co–H, forming": 1.81}, "barrier_eV": {"r²SCAN+rVV10": 0.41, "rev-vdW-DF2": 0.33, "optB88-vdW": 0.36, "HSE06-D3(BJ)": 0.44, "spread": "0.11 eV (27%)"}, "top_eV": {"r²SCAN+rVV10": 0.3, "rev-vdW-DF2": 0.28, "optB88-vdW": 0.28, "HSE06-D3(BJ)": 0.32, "spread": "0.04 eV (13%)"}, "reaction_energy_with_the_by_product_in_the_gas_eV": {"r²SCAN+rVV10": 0.99, "rev-vdW-DF2": 0.51, "optB88-vdW": 0.64, "HSE06-D3(BJ)": 0.97, "spread": "0.48 eV (48%)"}, "desorption_barrier_of_the_by_product_eV": {"r²SCAN+rVV10": 1.15, "rev-vdW-DF2": 0.73, "optB88-vdW": 0.81, "HSE06-D3(BJ)": 1.19, "spread": "0.46 eV (40%)"}, "vibrations": "calculated and estimated", "notes_on_the_results": {"doubts": ["Its top has no imaginary vibration among the atoms that were moved, so it's very flat, or needs more of the face to move."]}}, "log10_rate_of_the_fastest_reaction_per_site_per_second": {"r²SCAN+rVV10": [-5.0, -2.7, -1.1], "rev-vdW-DF2": [-0.1, 0.9], "optB88-vdW": [-0.9, 0.5, 1.3], "HSE06-D3(BJ)": [-4.8, -2.5, -1.0]}, "other_reactions": [{"equation": "H₂ → H* + H*", "r²SCAN+rVV10": {"top_eV": 0.29, "reaction_energy_eV": -0.16}, "notes_on_the_results": {"doubts": ["At 250 °C its product mostly falls back."]}}, {"equation": "OH* + H₂ → H* + H₂O (one of its paths)", "doubts": ["Some of these results are doubtful; see the notes after them."], "r²SCAN+rVV10": {"top_eV": 0.2, "reaction_energy_with_the_by_product_in_the_gas_eV": 1.33, "the_same_with_the_product_settled_to_a_lower_form_which_the_rates_do_not_use_eV": 0.99}, "notes_on_the_results": {"doubts": ["Its rate has the by-product leave before the product takes its settled form. If the two go together, the reaction may last more readily than its rate says, by up to 3.2 decades in r²SCAN+rVV10 at 250 °C."]}}]}}, "co_reactant_on_what_the_precursor_leaves_at_250_C": {"oxidised Co": {"the_fragment": "It's the product of Ru(acac)₃ → Ru(acac)₂* + acac*. The fragment is taken as given. By r²SCAN+rVV10 at 250 °C and 10 Pa it forms at 10^-0.9 s⁻¹ for each site, and falls back at 10^-3.9 s⁻¹. That first reaction has doubts of its own. An atom that is called the face's may be the fragment's.", "cell": "1.40 nm², 163 atoms before the gas, 1×1 k-points and 540 eV", "doubts": ["Some of these results are doubtful; see the notes after them."], "whole_molecule": {"held_by": "no bond or hydrogen bond, going by distances", "shortest_distances_Å": {"its H to the face's Co": 3.05}, "bader_charge_of_the_bound_molecule_e": -0.01, "binding_energy_eV": {"r²SCAN+rVV10": -0.14, "rev-vdW-DF2": -0.1, "optB88-vdW": -0.14, "HSE06-D3(BJ)": -0.08, "spread": "0.06 eV (43%)"}, "vibrations": "calculated", "desorption": {"log10_prefactor_per_second_at_250_C": 12.6, "log10_rate_constant_per_second": {"r²SCAN+rVV10": [12.0, 12.1, 12.2], "rev-vdW-DF2": [12.5, 12.5, 12.5], "optB88-vdW": [12.0, 12.1, 12.2], "HSE06-D3(BJ)": [12.6, 12.6, 12.6], "spread": [0.6, 0.5, 0.4]}}}, "fastest_reaction_by_r²SCAN+rVV10_at_250_C": {"equation": "Ru(acac)₂* + H₂ → RuH(acac)* + Hacac", "doubts": ["Some of these results are doubtful; see the notes after them."], "sort": "transfer of its hydrogen to the fragment's acac", "lengths_at_its_top_Å": {"H–H, parting": 0.75, "H–O, forming": 2.87, "Ru–H, forming": 2.75}, "barrier_eV": {"r²SCAN+rVV10": 1.37, "rev-vdW-DF2": 1.43, "optB88-vdW": 1.43, "HSE06-D3(BJ)": 1.49, "spread": "0.12 eV (9%)"}, "top_eV": {"r²SCAN+rVV10": 1.23, "rev-vdW-DF2": 1.33, "optB88-vdW": 1.29, "HSE06-D3(BJ)": 1.4, "spread": "0.17 eV (14%)"}, "vibrations": "calculated", "log10_prefactor_per_second_at_250_C": 12.3, "notes_on_the_results": {"doubts": ["Its saddle is very loose, or another motion's."]}}, "log10_rate_of_the_fastest_reaction_per_site_per_second": {"r²SCAN+rVV10": [-9.7, -6.8, -4.8], "rev-vdW-DF2": [-10.8, -7.7, -5.5], "optB88-vdW": [-10.4, -7.3, -5.2], "HSE06-D3(BJ)": [-11.7, -8.4, -6.1], "spread": [2.0, 1.6, 1.3]}, "notes_on_the_results": {"doubts": ["D3's coefficients for Ru switch near these structures, by a step of about 0.13 eV for each such atom, so HSE06-D3(BJ)'s values are less sure."]}}, "Si₃N₄": {"the_fragment": "It's the product of N–H* + Ru(acac)₃ → N–Ru(acac)₂* + Hacac. The fragment is taken as given. By r²SCAN+rVV10 at 250 °C and 10 Pa it forms at 10^-8.9 s⁻¹ for each site. An atom that is called the face's may be the fragment's.", "cell": "2.33 nm², 238 atoms before the gas, 1×1 k-points and 540 eV", "doubts": ["Some of these results are doubtful; see the notes after them."], "whole_molecule": {"held_by": "no bond or hydrogen bond, going by distances", "shortest_distances_Å": {"its H to the face's C": 2.79}, "bader_charge_of_the_bound_molecule_e": 0.0, "binding_energy_eV": {"r²SCAN+rVV10": -0.1, "rev-vdW-DF2": -0.08, "optB88-vdW": -0.11, "HSE06-D3(BJ)": -0.1, "spread": "0.03 eV (30%)"}, "vibrations": "calculated", "desorption": {"log10_prefactor_per_second_at_250_C": 12.8, "log10_rate_constant_per_second": {"r²SCAN+rVV10": [12.7, 12.8, 12.8], "rev-vdW-DF2": [12.9, 12.9, 12.8], "optB88-vdW": [12.5, 12.6, 12.6], "HSE06-D3(BJ)": [12.6, 12.7, 12.7], "spread": [0.4, 0.3, 0.2]}}}, "fastest_reaction_by_r²SCAN+rVV10_at_250_C": {"equation": "Ru(acac)₂* + H₂ → RuH(acac)* + Hacac", "doubts": ["Its top is the highest structure on the lowest way through all that DFT's search calculated, and may be no true saddle.", "Some of these results are doubtful; see the notes after them."], "sort": "transfer of its hydrogen to the fragment's acac", "lengths_at_its_top_Å": {"H–H, parting": 1.02, "H–O, forming": 1.21, "Ru–H, forming": 1.73}, "barrier_eV": {"r²SCAN+rVV10": 1.21, "rev-vdW-DF2": 1.22, "optB88-vdW": 1.26, "HSE06-D3(BJ)": 1.19, "spread": "0.07 eV (6%)"}, "top_eV": {"r²SCAN+rVV10": 1.11, "rev-vdW-DF2": 1.13, "optB88-vdW": 1.15, "HSE06-D3(BJ)": 1.08, "spread": "0.07 eV (6%)"}, "vibrations": "calculated", "log10_prefactor_per_second_at_250_C": 10.1, "notes_on_the_results": {"doubts": ["An approximate top stands in for its transition state, so its rate is rough."]}}, "log10_rate_of_the_fastest_reaction_per_site_per_second": {"r²SCAN+rVV10": [-10.3, -7.7, -6.0], "rev-vdW-DF2": [-10.6, -7.9, -6.1], "optB88-vdW": [-10.9, -8.1, -6.3], "HSE06-D3(BJ)": [-10.0, -7.4, -5.7], "spread": [0.9, 0.7, 0.6]}, "notes_on_the_results": {"doubts": ["D3's coefficients for Ru switch near these structures, by a step of about 0.12 eV for each such atom, so HSE06-D3(BJ)'s values are less sure."]}}}, "comparison": {"about": "These are calculated steps on ideal slabs, and no forecast of whether or where a film grows, even where the methods agree. A rule that we built on such steps called 22 of 50 published cases of selective deposition rightly (44%), where always saying “no selectivity” gets 25. What follows comes from the same states as the rates above. The precursor's uptake is how often an empty site gains it for at least a second. Where the bound molecule stays that long, every collision is assumed to count, less any that a calculated saddle before that state turns back. Otherwise it's the collisions times the chance of its likeliest reaction that leaves its central atom there. It has a range where a product can fall back or carry that atom off, or where the whole molecule, if it ignored its neighbours, would fill most sites but leaves within a second, as the further step that uses that state up takes a second or no time. Where r²SCAN+rVV10 has a by-product leave within that second, its calculated exit is the further step, and gives no range.", "log10_of_the_precursor's_uptake_on_oxidised Co_over_that_on_Si₃N₄": {"r²SCAN+rVV10": [9.8, 8.0, 6.8], "rev-vdW-DF2": [6.4, 5.3, 4.5], "optB88-vdW": ["7.1 to 10.5", 5.8, 5.0], "HSE06-D3(BJ)": [5.2, 3.9, 3.4], "spread": [5.3, 4.1, 3.4]}, "at_250_C": "By r²SCAN+rVV10, on oxidised Co the precursor is taken up by reacting (Ru(acac)₃ → Ru(acac)₂* + acac*), at about 10^-1 s⁻¹. On oxidised Co that reaction may have an easier way than the one that is given, so the rate may be too low. On Si₃N₄ the precursor is taken up by reacting (N–H* + Ru(acac)₃ → N–Ru(acac)₂* + Hacac), at about 10^-9 s⁻¹. Its calculated uptake is at least tenfold faster on oxidised Co by all 4 methods. It's under 10^-4 s⁻¹ on both by rev-vdW-DF2."}, "run_times": {"about": "Measured hours of all the calculations that this pair draws on, most of which other records share. A card is a GPU.", "programs": ["dft", "dft", "PET-MAD-S 1.6.0", "PET-OMat-S 1.0.0", "simple-dftd3 1.7"], "r²SCAN+rVV10": {"core_hours": 3935.06, "card_hours": 1.29}, "rev-vdW-DF2": {"core_hours": 100.04}, "optB88-vdW": {"core_hours": 109.44}, "HSE06-D3(BJ)": {"core_hours": 635.69, "card_hours": 0.19}, "ωB97M-V": {"core_hours": 55.15}, "searches, and other runs": {"core_hours": 463.77, "card_hours": 0.36}}}